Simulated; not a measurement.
{"material": "amorphous Co₈₆B₇Zr₇", "nominal_atomic_percent": {"B": 7.0, "Co": 86.0, "Zr": 7.0}, "how_its_cells_were_made": "The learned potential PET-OMat-S 1.0 cooled 4 melts of about 100 atoms (starting temperature 2500 to 2600 K) at 67 to 73 K/ps, with its pressure corrected to DFT's, to 45% of their starting temperature, and then to 300 K in a few ps. VASP, in r²SCAN at one k-point, with collinear spin from a ferromagnetic start, then relaxed each glass's atoms and volume at 0 K. So fast a quench leaves more disorder than a real glass has, and the composition may really crystallise or unmix.", "cell": "Number 2 of 4. One cell's values scatter about the glass's.", "atoms_in_the_cell": {"B": 7, "Co": 87, "Zr": 7}, "structure": {"method": "A learned potential's quench, relaxed in r²SCAN by VASP.", "cubic_cell_side_angstrom": 10.453, "positions_angstrom": {"B": [[9.64, 0.42, 0.96], [1.47, 4.83, 4.65], [10.41, 2.57, 8.98], [3.37, 0.45, 1.9], [0.55, 8.72, 4.04], [3.75, 8.67, 4.1], [1.8, 8.27, 9.53]], "Co": [[2.33, 7.07, 0.78], [0.61, 9.2, 0.42], [8.33, 7.63, 9.18], [2.23, 9.17, 2.61], [8.41, 2.87, 9.16], [9.55, 3.92, 3.11], [1.85, 1.11, 3.32], [4.64, 7.52, 0.64], [7.77, 6.06, 5.58], [2.45, 4.11, 8.55], [3.35, 2.74, 1.72], [6.96, 2.53, 7.09], [1.72, 6.27, 8.92], [0.19, 8.3, 6.01], [5.87, 1.89, 9.39], [2.07, 5.49, 2.78], [8.25, 4.48, 7.28], [9.71, 6.49, 7.42], [10.42, 7.03, 10.19], [8.33, 4.2, 0.88], [1.9, 8.19, 7.41], [8.64, 5.4, 9.36], [2.26, 9.51, 5.12], [7.53, 2.7, 2.8], [9.38, 2.31, 7.02], [2.0, 7.26, 4.34], [8.23, 3.56, 4.94], [4.18, 1.29, 3.63], [1.43, 6.06, 6.38], [7.17, 10.32, 5.94], [2.72, 3.28, 3.96], [1.13, 3.22, 2.13], [8.69, 1.31, 4.94], [0.21, 4.26, 7.87], [4.75, 10.19, 5.13], [3.2, 9.33, 0.43], [3.52, 5.93, 7.37], [3.89, 7.84, 6.05], [2.02, 10.32, 9.01], [6.23, 8.3, 9.54], [1.73, 2.4, 9.96], [4.75, 3.91, 7.63], [3.69, 1.13, 10.44], [6.2, 4.31, 5.59], [1.14, 1.71, 7.48], [6.48, 4.21, 9.13], [6.52, 6.03, 0.13], [8.54, 9.21, 0.54], [6.12, 3.57, 0.93], [0.48, 7.55, 2.19], [0.24, 4.43, 10.06], [2.25, 3.7, 6.31], [0.53, 2.61, 4.74], [4.43, 2.68, 5.7], [2.34, 4.71, 0.5], [4.17, 3.42, 10.05], [5.66, 8.99, 7.21], [0.02, 5.36, 1.62], [9.82, 1.58, 2.81], [9.81, 10.43, 6.94], [8.6, 6.69, 1.11], [8.44, 8.06, 2.93], [2.57, 1.33, 5.64], [10.16, 9.77, 2.57], [4.38, 5.11, 1.68], [8.93, 9.25, 4.8], [6.37, 1.85, 4.78], [3.8, 8.0, 8.77], [4.22, 5.71, 9.64], [4.73, 10.17, 9.0], [3.45, 1.9, 8.12], [4.73, 9.54, 2.53], [5.19, 3.39, 3.31], [5.34, 0.96, 7.08], [3.32, 10.04, 7.12], [0.32, 0.25, 4.82], [7.81, 1.48, 0.62], [10.17, 4.5, 5.72], [10.29, 8.79, 8.54], [4.07, 7.18, 2.84], [10.17, 0.66, 9.42], [8.2, 8.29, 6.88], [5.43, 1.53, 1.69], [6.54, 8.05, 1.69], [1.41, 0.77, 1.11], [9.95, 2.46, 0.63], [5.99, 10.12, 0.48]], "Zr": [[6.9, 5.41, 2.93], [6.22, 8.03, 4.61], [7.34, 0.03, 2.87], [6.19, 6.4, 7.6], [7.7, 0.05, 8.62], [9.93, 6.43, 4.23], [4.01, 5.41, 4.8]]}}, "density": {"method": "The volume that VASP's r²SCAN gave after the learned potential's quench.", "known_error": "Against 31 measured amorphous metals it was 3% high on average, and its root-mean-square error in a change was 9%.", "g_per_cm3": 8.49}}